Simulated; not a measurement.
{"formula": "B6O", "space_group": "R-3m", "property": "point defect", "of": {"defect": "N on O's site"}, "method": {"name": "r²SCAN supercell at one k-point, searched from several starting structures in PBEsol, relaxed in VASP, given its energies by single points in our DFT code, corrected for its size, and set against HSE06's band edges", "program": "VASP 6.6.1 for the supercells' structures, with our DFT code for their energies, our DFT code for the band edges and the permittivity, and pydefect 0.10.1 for the correction", "known_error": "Twenty-four acceptors' levels were 0.26 eV from measured ones on average, and mostly too deep; formation energies were 0.5 eV off for Schottky and Frenkel pairs, nearly all in halides, and a like calculation of neutral oxygen vacancies was 0.8 eV off. All those tests but the oxygen vacancies' had VASP's energies for the supercells, and not our DFT code's. The cells weren't relaxed again in our DFT code, which would usually change the energies only slightly. A capture's relaxation and emission peak are more sensitive to that."}, "notes": ["Charges from +1 to −1 were calculated, in a supercell of 112 atoms whose images lie 10.3 Å apart. There, at one mean-value k-point, away from Γ, VASP relaxed eight defect structures with PBEsol, and then, with r²SCAN, the best at each charge that the defect held. A relaxation stops, often at its first step in the second functional, once it is predicted to gain under 4 meV more in the first or 8 meV in the second, and that gain is counted. One that runs out of steps may have up to 50 meV left. The size correction (after Kumagai and Oba) uses a static permittivity of 6.2 to 6.3 by axis.", "The remaining notes are on the crystal's structure and ground state.", "The gap in r²SCAN is typically 20 to 30% too narrow, by our tests."], "caution": "Some of these results are doubtful; see the notes after them.", "structure": {"cell": {"a": 5.372, "c": 12.28}, "sites": [["B", "18h", 0.1105, 0.8895, 0.3875], ["B", "18h", 0.1581, 0.8419, 0.1404], ["O", "6c", 0, 0, 0.1218]], "relaxed_in": "r²SCAN", "starting_structure": "a measured one from the Crystallography Open Database"}, "values": {"host_band_gap_eV": 2.81, "stable_charges": [0, -1], "further_charges_may_be_stable": true, "transition_levels": [{"charges": "0/-1", "above_valence_band_eV": 1.53, "below_conduction_band_eV": 1.28}], "formation_energy_with_fermi_level_at_valence_band_top_eV": {"0": 0.23, "-1": 1.76}, "formation_energy_with_fermi_level_in_mid_gap_eV": 0.23, "growth_for_these_energies": {"favours_the_defect": "most", "chemical_potentials_from_elements_at_0_K_eV": {"N": -2.76, "O": -5.27}, "in_equilibrium_with": ["elemental B", "solid BN from the Materials Project"]}, "unpaired_electrons": {"0": 1, "-1": 0}, "capture_of_a_carrier": {"charge_before": -1, "captures": "hole", "zero_phonon_line_eV": 1.53, "relaxation_energy_eV": 0.15, "mean_phonon_energy_meV": 96, "huang_rhys_factor": null, "classical_barrier_to_nonradiative_capture_eV": null, "emission_peak_if_radiative_eV": 1.38, "emission_width_at_300_K_eV": 0.29}}, "ground_state": {"method": "r²SCAN", "program": "our DFT code", "energy_above_hull_meV_per_atom": 0, "magnetic_order": "none"}, "notes_on_the_results": {"notes": ["Aligned by the mean electrostatic potential, HSE06's valence-band top lies 0.47 eV below r²SCAN's, and its conduction-band bottom 0.22 eV above r²SCAN's, whose gap is 2.12 eV with the supercell's settings. Unless it is said below, a deep level stays put while those edges move, so its depth changes by that edge's shift.", "The formation energies and levels are from single points in our DFT code with r²SCAN, at the same k-point, on the structures that VASP relaxed: the perfect cell's and the defect's at charges of +1, 0 and −1. The elements' energies are our DFT code's too, as the chemical potentials are. The structures, the spins, the orbitals that decide which states count and the relaxation that follows a capture are VASP's. So are r²SCAN's own gap and band edges above.", "At a charge of −1, it has 3 B at 1.46 Å, where O had 3 B at 1.49 Å. At a charge of 0, with one unpaired electron and 46% of the atoms' spin on one N, it has 3 B at 1.47 Å, where O had 3 B at 1.49 Å. At a charge of +1, it has 3 B at 1.47 Å, where O had 3 B at 1.49 Å.", "At a charge of −1 the defect can capture a hole from the valence-band top, which frees 1.53 eV. The atoms then move, by 0.4 amu^½ Å in mass-weighted distance, and give 0.15 eV to phonons, so the emission peaks at 1.38 eV. Of that relaxation, 0.04 eV is the correction for the cell's size, mostly for the ions' polarisation beyond it. The motion and its forces are only those within the cell. By the forces that set off that motion, the phonons' mean energy is 96 meV. That makes the band 0.28 eV wide at half its height in the cold, and 0.29 eV at 300 K. The classical barrier to capture and the Huang–Rhys factor are too sensitive to the small forces that were left on the initial structure to be given. Any error in HSE06's gap passes into these energies. Stiff modes rule the phonons' mean energy, so a Huang–Rhys factor made from it would be a lower bound. In our tests in GaN, this method's emission peaks were 0.15 to 0.9 eV too low.", "The energy at a charge of +1 turns on whether one of its orbitals shifts with a band edge from r²SCAN to HSE06, so neither that nor its levels are settled. Whether a charge more positive than 0 is stable isn't known, since that turns on an energy that this method can't give.", "These numbers aren't settled, and are only for information. With the Fermi level at the valence-band top, the formation energy came out at 0.08 eV at a charge of +1. Counted from the valence-band top, the runs put the level (+1/0) at 0.15 eV.", "N₂ and O₂ are taken as no richer than at 1000 K and 1 bar, and all else is at 0 K. With the Fermi level less than 1.05 eV below the conduction-band bottom its energy is below zero, so it would form until it had pushed the Fermi level back.", "Only the nearest neighbours are listed, so longer bonds may be left out. HSE06 often makes so wide a gap too narrow, by a few tenths of an eV or, in the widest, by over 2 eV, so levels may lie further from one edge or both than is given, and one just inside the true gap may be missed. The edges' error also passes into the formation energies of charged states, and of those with a shallow or localised carrier."]}, "run_times": {"this_property": ["Our DFT code, r²SCAN single point, 5 runs: from 3 s (14 atoms, 108 k-points) to 20 s (112 atoms, 1 k-point, spin-polarised) on 4 vCPUs, summing to 56 s.", "Our DFT code, HSE06 single point with band energies (14 atoms, 108 k-points, bands at 2 k-points): 18 s on 16 vCPUs (AMD EPYC).", "Our DFT code, r²SCAN single point with band energies (14 atoms, 6×6×6 k-mesh, bands at 4 k-points): 3 s on 4 vCPUs (AMD EPYC 9R45).", "Our DFT code, r²SCAN DFPT Γ-point phonons, permittivity and Born charges with their ground state (14 atoms, 175 k-points, further k-points of its own for the field's response): 12 s on 16 vCPUs (AMD EPYC).", "pydefect, finite-size charge corrections, 9 runs: 2 to 3 s each on 4 vCPUs (AMD EPYC), summing to 22 s.", "Its runs, timed or not, include those on the perfect crystal, and any on an element, but not those behind its hull of competing phases."]}}